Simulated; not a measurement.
{"material": "amorphous SiO₂/largely crystalline HfO₂ with an oxide layer of 75% Y and 25% Lu", "family": "dipole layers between amorphous silica and largely crystalline hafnia", "design": {"dopant": "Y", "codopant": "Lu", "share": 25}, "added_cations_1e14_per_cm2": {"Lu": 1.81, "Y": 5.44}, "method": "Learned potentials made this structure. NEP89 quenched the two films, and PET-MAD relaxed them, and then, with every mass set to 25 u, melted the middle of the stack at 5000 K, held it at 3200 K for 4.5 ps, cooled it to 1400 K in 9 ps and then to 100 K, and relaxed it. r²SCAN at 500 eV (PAW, Γ point, dipole correction) then relaxed it for up to 12 steps, towards 0.12 eV/Å. Atoms tagged 0 stayed where the potentials put them, and those tagged 2 moved as one body. The undoped stacks' and crystalline oxides' values were calculated beforehand in the DFT code, with the same PAW files. A threshold shift is the vacuum step of a blank, which is the same stack with a layer of HfO₂, less this stack's.", "check_against_measurements": "This method missed its check: for six elements, differences between mean shifts were 0.32 V off, where 0.25 was allowed and predicting no change gives 0.44. That supports a large change's direction, and not its size. The other quantities are unchecked. No measured shift was compared for Lu. Measured with Y alone, in other stacks: −0.14 V for 0.1 nm of its oxide, and −0.22 V for 0.7 nm (Zheng et al., IEEE Transactions on Electron Devices, 2022).", "limits": "There is no silicon channel, gate metal or fixed charge, and the layer was put at the interface by hand. The potentials have no explicit long-range electrostatics. PET-MAD's energies favour large dipoles more than r²SCAN's do, so it probably exaggerates differences between layers. The slab's free faces can set its gap. The melt's height is fixed by an assumed volume for each oxide, which the added thickness mostly repeats.", "note": "This is one small glass. Its step scatters from glass to glass by 0.6 to 1.2 V, depending on the layer, so only the mean of many is a prediction. A state's shares are as the DFT code divides it among the atoms, and another division would give other shares.", "zero_of_the_shifts": "The blank only adds HfO₂ to HfO₂, which should shift nothing, yet its vacuum step lies 0.26 ± 0.05 V from that of the stack with no layer, for an unknown cause. So the zero of these shifts is unsure by about that much, and those from the blank were mostly more negative than the measured ones.", "threshold_shift_of_all_cells_V": {"mean": -0.288, "standard_error": 0.077, "cells": 128, "mean_from_the_stack_with_no_layer": -0.024}, "r2SCAN": {"vacuum_step_hafnia_less_silica_eV": -2.242, "slab_gap_eV": 3.44, "highest_filled_state_shares": {"O": 0.94, "Si": 0.01, "Hf": 0.03, "Y": 0.02, "Lu": 0.0}, "lowest_empty_state_shares": {"O": 0.4, "Si": 0.0, "Hf": 0.6, "Y": 0.0, "Lu": 0.0}, "threshold_shift_V": 0.566, "largest_force_left_eV_per_angstrom": 0.119, "dopants": {"Lu": {"effective_coordination_number": 5.75, "oxygen_bond_angstrom": 2.229, "share_of_its_oxygens_on_Si": 0.0, "share_of_its_oxygens_on_Hf": 1.0}, "Y": {"effective_coordination_number": 5.16, "oxygen_bond_angstrom": 2.26, "share_of_its_oxygens_on_Si": 0.42, "share_of_its_oxygens_on_Hf": 0.67}}, "Si_O_Si_bridges": 42, "oxygens_on_one_Si": 12, "O_O_bonds": 0}, "structure_from_the_learned_potentials": {"cell_angstrom": [10.5, 10.5, 29.0], "elements": "O O O O Si O O Si Si Si O O Si O O O O Si Si O O O O O Si Si O Si O O O O O Si Si Si O Si Si Si Si O O O O O O Si O O O O O O O O O O Si Si Si O O Si O O Si O O O Si O O O Hf O O Hf O O O Hf O O Hf O Hf Hf O O O O Hf Hf Hf O O O Hf Hf O O O O O O O Hf Hf Hf Hf O O Hf Hf O O O O Hf O O Hf Hf O Hf O Hf O O O Hf O O O O O O Hf O O O O O O O O O Y O Lu Y Y O Y O O Y O Y Lu O O O", "tags": "01001011111001110110111010011010100000000111001001101010000100000110111021211212122221222112111221122222221111111222111112112112121212122222121111111111111111111111", "positions_angstrom": [[6.782, 2.084, 7.444], [10.041, 8.696, 10.448], [2.41, 1.189, 8.242], [6.141, 0.869, 5.205], [2.938, 8.202, 13.433], [6.708, 7.78, 6.473], [5.601, 6.978, 11.985], [10.319, 10.171, 11.107], [10.353, 4.939, 9.749], [6.63, 8.225, 11.934], [1.334, 4.905, 10.519], [4.824, 8.987, 5.326], [7.979, 6.825, 6.891], [2.02, 2.939, 12.143], [4.564, 6.189, 9.851], [1.968, 7.043, 14.208], [10.348, 5.186, 8.126], [2.535, 0.296, 9.702], [8.919, 7.64, 9.832], [9.706, 1.882, 7.847], [1.292, 0.351, 10.78], [7.35, 7.968, 13.376], [9.517, 6.228, 10.306], [5.014, 4.557, 7.642], [5.417, 0.67, 11.169], [10.426, 5.354, 6.511], [1.465, 5.712, 6.059], [0.688, 5.954, 14.43], [2.349, 9.29, 9.123], [2.702, 5.34, 8.337], [9.658, 3.632, 10.339], [10.083, 3.88, 5.955], [1.297, 4.783, 15.365], [9.359, 0.531, 8.681], [7.016, 2.098, 5.832], [4.957, 0.007, 5.933], [5.346, 5.989, 5.383], [6.513, 0.741, 8.302], [1.21, 9.049, 7.965], [5.143, 7.518, 5.993], [9.977, 2.309, 6.301], [7.566, 8.03, 10.634], [9.942, 10.252, 12.658], [10.013, 9.911, 15.9], [9.336, 6.486, 6.016], [7.905, 10.429, 8.32], [3.847, 0.554, 10.649], [2.366, 6.455, 7.21], [0.948, 1.643, 5.966], [5.905, 9.709, 11.77], [6.184, 1.092, 9.821], [7.331, 5.355, 7.08], [2.105, 9.565, 13.539], [8.602, 1.874, 5.492], [3.692, 3.689, 9.973], [1.222, 7.476, 7.755], [6.362, 3.542, 5.432], [3.753, 7.246, 6.856], [2.174, 0.802, 6.646], [4.183, 6.512, 11.416], [5.979, 4.816, 6.361], [10.334, 9.829, 8.24], [5.356, 10.391, 7.53], [4.13, 4.898, 8.958], [1.809, 9.721, 6.618], [3.173, 7.711, 11.888], [2.608, 4.093, 11.186], [3.577, 0.885, 5.825], [9.378, 0.739, 10.28], [3.51, 5.172, 12.043], [6.731, 2.649, 13.364], [8.545, 7.534, 8.211], [7.574, 5.588, 21.969], [6.492, 6.758, 15.75], [2.323, 6.707, 22.265], [2.3, 7.234, 20.047], [0.639, 4.306, 17.894], [9.325, 1.456, 22.267], [10.119, 6.953, 15.164], [7.572, 8.114, 21.776], [9.379, 6.869, 20.165], [4.073, 4.124, 23.365], [4.064, 2.867, 21.782], [5.823, 8.08, 23.728], [2.322, 1.459, 22.267], [5.712, 1.859, 12.26], [5.825, 6.706, 22.26], [4.072, 9.373, 23.363], [2.326, 5.273, 23.795], [2.544, 10.155, 16.08], [0.446, 6.953, 17.978], [0.57, 8.114, 21.779], [7.609, 8.015, 19.704], [2.408, 0.688, 17.725], [3.909, 3.0, 19.64], [5.826, 5.272, 23.789], [0.571, 2.865, 21.784], [2.214, 4.234, 19.964], [9.138, 0.48, 14.36], [5.824, 1.456, 22.265], [9.324, 2.829, 23.737], [2.32, 8.081, 23.735], [5.823, 0.02, 23.792], [2.324, 0.022, 23.793], [4.072, 0.342, 21.973], [7.572, 2.864, 21.781], [7.393, 1.392, 18.119], [7.662, 2.798, 19.664], [5.589, 0.298, 18.382], [0.572, 3.042, 19.633], [4.188, 8.173, 19.624], [9.262, 4.166, 19.571], [1.013, 9.62, 18.288], [0.573, 9.369, 23.364], [7.574, 9.369, 23.362], [9.324, 0.019, 23.793], [0.597, 1.791, 17.973], [6.987, 4.099, 18.267], [5.806, 6.835, 20.043], [0.517, 3.054, 16.109], [6.069, 9.373, 19.714], [7.574, 0.339, 21.975], [9.346, 5.514, 18.034], [6.124, 8.648, 15.127], [9.322, 8.078, 23.731], [0.402, 8.204, 19.597], [3.984, 7.13, 17.951], [7.575, 4.122, 23.362], [5.769, 1.94, 20.129], [9.322, 5.272, 23.791], [9.104, 9.286, 19.326], [0.574, 4.121, 23.368], [2.294, 1.697, 20.014], [5.822, 2.832, 23.733], [4.194, 1.755, 18.018], [0.574, 0.338, 21.974], [0.575, 5.586, 21.975], [2.322, 2.831, 23.738], [9.325, 6.705, 22.262], [4.065, 8.116, 21.779], [9.354, 1.671, 20.088], [4.072, 5.59, 21.974], [3.7, 9.922, 18.852], [8.82, 4.677, 16.279], [0.421, 1.969, 14.24], [10.251, 5.211, 13.309], [5.835, 9.583, 16.891], [9.186, 1.906, 16.099], [10.212, 3.188, 12.337], [2.281, 2.194, 16.148], [2.387, 5.637, 18.385], [7.34, 2.941, 16.368], [8.113, 5.982, 14.299], [7.12, 4.248, 13.379], [1.042, 8.526, 16.077], [4.352, 8.387, 14.242], [7.782, 6.841, 18.108], [9.456, 0.355, 17.825], [4.242, 4.512, 18.384], [2.397, 1.096, 14.208], [5.81, 5.935, 17.761], [6.038, 2.37, 14.807], [8.264, 2.006, 13.224], [7.435, 10.153, 14.78]]}, "structure_after_r2SCAN": {"cell_angstrom": [10.5, 10.5, 29.0], "elements": "O O O O Si O O Si Si Si O O Si O O O O Si Si O O O O O Si Si O Si O O O O O Si Si Si O Si Si Si Si O O O O O O Si O O O O O O O O O O Si Si Si O O Si O O Si O O O Si O O O Hf O O Hf O O O Hf O O Hf O Hf Hf O O O O Hf Hf Hf O O O Hf Hf O O O O O O O Hf Hf Hf Hf O O Hf Hf O O O O Hf O O Hf Hf O Hf O Hf O O O Hf O O O O O O Hf O O O O O O O O O Y O Lu Y Y O Y O O Y O Y Lu O O O", "tags": "01001011111001110110111010011010100000000111001001101010000100000110111021211212122221222112111221122222221111111222111112112112121212122222121111111111111111111111", "positions_angstrom": [[6.782, 2.084, 7.444], [9.995, 8.713, 10.444], [2.41, 1.189, 8.242], [6.141, 0.869, 5.205], [2.805, 8.315, 13.177], [6.708, 7.78, 6.473], [5.549, 7.017, 11.969], [10.279, 10.186, 11.089], [10.243, 4.934, 9.714], [6.564, 8.28, 11.826], [1.198, 4.736, 10.525], [4.824, 8.987, 5.326], [7.979, 6.825, 6.891], [2.052, 2.896, 12.12], [4.603, 6.18, 9.824], [1.801, 7.178, 13.926], [10.348, 5.186, 8.126], [2.484, 0.305, 9.679], [8.89, 7.657, 9.814], [9.706, 1.882, 7.847], [1.23, 0.398, 10.736], [7.324, 8.09, 13.245], [9.499, 6.258, 10.308], [5.014, 4.557, 7.642], [5.331, 0.699, 11.097], [10.426, 5.354, 6.511], [1.465, 5.712, 6.059], [0.558, 6.051, 14.167], [2.327, 9.29, 9.135], [2.702, 5.34, 8.337], [9.411, 3.672, 10.205], [10.083, 3.88, 5.955], [1.201, 4.951, 15.166], [9.359, 0.531, 8.681], [7.016, 2.098, 5.832], [4.957, 0.007, 5.933], [5.346, 5.989, 5.383], [6.513, 0.741, 8.302], [1.21, 9.049, 7.965], [5.143, 7.518, 5.993], [9.977, 2.309, 6.301], [7.496, 8.046, 10.541], [9.849, 10.266, 12.617], [9.753, 9.993, 15.701], [9.336, 6.486, 6.016], [7.905, 10.429, 8.32], [3.774, 0.572, 10.624], [2.366, 6.455, 7.21], [0.948, 1.643, 5.966], [5.826, 9.746, 11.688], [6.149, 1.118, 9.794], [7.331, 5.355, 7.08], [2.003, 9.689, 13.18], [8.602, 1.874, 5.492], [3.67, 3.69, 9.964], [1.222, 7.476, 7.755], [6.362, 3.542, 5.432], [3.753, 7.246, 6.856], [2.174, 0.802, 6.646], [4.148, 6.537, 11.352], [5.979, 4.816, 6.361], [10.334, 9.829, 8.24], [5.356, 10.391, 7.53], [4.13, 4.898, 8.958], [1.809, 9.721, 6.618], [3.127, 7.76, 11.672], [2.577, 4.073, 11.158], [3.577, 0.885, 5.825], [9.346, 0.769, 10.276], [3.419, 5.225, 11.984], [6.564, 2.718, 13.185], [8.545, 7.534, 8.211], [7.382, 5.724, 21.596], [6.298, 6.825, 15.454], [2.13, 6.843, 21.893], [2.112, 7.352, 19.69], [0.432, 4.453, 17.584], [9.132, 1.592, 21.894], [9.963, 7.053, 14.855], [7.38, 8.25, 21.404], [9.181, 6.991, 19.795], [3.88, 4.26, 22.993], [3.872, 3.003, 21.41], [5.631, 8.216, 23.356], [2.13, 1.595, 21.894], [5.542, 1.935, 12.126], [5.632, 6.842, 21.888], [3.88, 9.509, 22.991], [2.133, 5.409, 23.423], [2.326, 10.251, 15.755], [0.259, 7.115, 17.623], [0.378, 8.25, 21.407], [7.413, 8.177, 19.333], [2.24, 0.807, 17.372], [3.728, 3.117, 19.267], [5.634, 5.408, 23.416], [0.379, 3.001, 21.412], [2.042, 4.362, 19.602], [8.915, 0.597, 14.19], [5.632, 1.592, 21.893], [9.132, 2.965, 23.364], [2.128, 8.217, 23.362], [5.631, 0.156, 23.419], [2.132, 0.158, 23.42], [3.88, 0.478, 21.601], [7.38, 3.0, 21.409], [7.206, 1.537, 17.794], [7.47, 2.937, 19.314], [5.422, 0.419, 18.062], [0.394, 3.186, 19.28], [3.994, 8.309, 19.256], [9.071, 4.29, 19.24], [0.84, 9.782, 18.005], [0.381, 9.505, 22.991], [7.382, 9.505, 22.99], [9.132, 0.155, 23.421], [0.456, 1.943, 17.627], [6.776, 4.258, 17.972], [5.618, 6.967, 19.669], [0.388, 3.17, 15.8], [5.865, 9.526, 19.434], [7.382, 0.475, 21.602], [9.168, 5.675, 17.733], [5.966, 8.735, 14.885], [9.13, 8.214, 23.359], [0.218, 8.34, 19.247], [3.784, 7.274, 17.589], [7.383, 4.258, 22.989], [5.577, 2.062, 19.78], [9.13, 5.408, 23.418], [8.928, 9.423, 19.024], [0.382, 4.257, 22.996], [2.114, 1.826, 19.668], [5.63, 2.968, 23.361], [4.028, 1.872, 17.664], [0.382, 0.474, 21.601], [0.383, 5.722, 21.602], [2.13, 2.967, 23.366], [9.133, 6.841, 21.889], [3.872, 8.252, 21.407], [9.177, 1.801, 19.726], [3.88, 5.726, 21.602], [3.525, 10.057, 18.504], [8.645, 4.841, 15.987], [0.25, 2.05, 14.006], [10.134, 5.205, 13.111], [5.728, 9.592, 16.68], [9.017, 2.063, 15.837], [10.113, 3.192, 12.127], [2.15, 2.321, 15.808], [2.204, 5.759, 17.998], [7.166, 3.124, 16.063], [7.972, 6.062, 14.071], [6.924, 4.314, 13.277], [0.821, 8.643, 15.777], [4.183, 8.509, 14.035], [7.602, 7.003, 17.75], [9.283, 0.522, 17.576], [4.053, 4.63, 18.014], [2.266, 1.239, 13.838], [5.614, 6.08, 17.432], [5.863, 2.388, 14.61], [8.103, 2.105, 12.989], [7.193, 10.307, 14.541]]}, "run_times": ["melt and quench of 2 cells with the learned potential PET-MAD, 64 runs (164 atoms): 2,551 to 5,134 s each on 4 vCPUs (AMD EPYC, Intel Xeon).", "r²SCAN relaxation, 128 runs (164 atoms): 140 to 786 s each on 16 vCPUs (AMD EPYC, Intel Xeon).", "HSE06 single point, 4 runs (164 atoms): 558 to 772 s each on 16 vCPUs (AMD EPYC)."]}